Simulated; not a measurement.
{"defect": "a dangling bond on Si, backed by two O and one Si", "passivant": "H", "place": "1.4 Å into the amorphous SiO₂ from interface 1, strained Si₀.₇₅Ge₀.₂₅(110) under SiO₂", "stack": "SiO₂ on strained Si₀.₇₅Ge₀.₂₅(110)", "series": ["one dangling bond's passivants (at H123, a dangling bond on Si, backed by two O and one Si) in a stack of SiO₂ on strained Si₀.₇₅Ge₀.₂₅(110), by the passivant", "H on the dangling bonds in a stack of SiO₂ on strained Si₀.₇₅Ge₀.₂₅(110)", "H, at the dangling bond that H123 leaves in a stack of SiO₂ on Si(110), and in stacks of the same bonding, by the channel's share of Ge"], "model": "The clean cell has 231 atoms and is 10.9 × 11.5 Å in the plane. It repeats 19 Å of Si₀.₇₅Ge₀.₂₅ and 12 Å of amorphous SiO₂, with no vacuum. In the plane the Si₀.₇₅Ge₀.₂₅ has r²SCAN's lattice constant of Si (a = 5.444 Å). The alloy has its share of Ge in each plane, at random, but its atoms that bond to the film's anions are all Si, and so are those that bear H. Its band edges are those of a 16-atom cell, which in r²SCAN lay within 0.06 eV (about 10% of the gap) of the mean of six random 64-atom ones. The film is one small, fully bonded network of about 2.3 g/cm³, which stands in for the glass. The channel's atoms with one, two and three bonds to O number 10, 1 and 0 at interface 1, and 10, 0 and 0 at interface 2. The cell has the bonds of a model of SiO₂ on Si(110). That is one of 48 networks that were annealed by switching bonds under a model of springs, with six H atoms on chosen sorts of site. The learned potential PET-MAD relaxed the lowest, and r²SCAN chose among eight for a low energy, a clean gap, a small field in the channel and a usual density. The cell was aged until 47 anneals and pushes with PET-MAD proposed nothing that r²SCAN put 0.01 eV lower. r²SCAN then relaxed its atoms and its period. A real interface has many local structures, and this is only one.", "method": "Plane-wave PAW DFT in our DFT code, with waves that fade out about a cutoff of 510 eV and end at 561, the one k-point (¼, ¼, ¼) and 0.01 eV of Gaussian smearing. The meta-GGA r²SCAN and the screened hybrid HSE06 each relaxed all the atoms, at a fixed lattice. The learned potential PET-MAD, which knows no charge, relaxed 12 starts of the bare defect and 13 with the passivant, and proposed their forms. Rough neutral single points, and then the relaxed states' orbitals, suggested which charges could be stable with the Fermi level between about -1.6 and 2.5 eV on HSE06's scale below. No charge past ±4 was tried, nor past ±2 in a cell that differs from the clean one only by an O atom or an added H. r²SCAN relaxed the likeliest forms, and any that were built by rule, with the charge +1, 0 or −1 when bare and 0 with the passivant. In each charge that the passivated one held, it also relaxed any new form among the lowest two that another learned potential found from those forms and 32 or more distortions. HSE06 relaxed the lowest of them, and further starts. Each charge's lowest state was then solved again with a free spin and a search for lower electronic states. A charge counts only if it stays at the defect, and its periodic images are removed by this study's own solution of Komsa and Pasquarello's model for layered dielectrics. The single points are only of the charges that HSE06 holds. So small a cell can't show a shallow level. A layer's band edges are calculated apart, in the same functional on a k-mesh, and lined up by the potential at its inner atoms. They are the bulk material's, and lack a thin layer's confinement, though a monolayer's are those of the lone sheet. A crystal's have r²SCAN's shift from spin–orbit coupling, which nothing else has, and a glass's lie in the tails of its bands. No energy has vibrations or temperature.", "known_errors": "Against 10 measured activation energies of H₂'s reaction with dangling bonds and of the H's loss, with zero-point terms, HSE06 was 0.35 eV off on average (16% of their size). That missed our marks, but beat predicting no change between like cases. The others' mean misses were: HISS 0.36 eV (17%), r²SCAN 0.39 eV (18%). At the Si and Ge of a channel, its barriers counted from H₂ in the gas were on average 0.33 eV too low (21%), and its energies to free an H atom 0.48 eV too high (18%). Some of the measured barriers count from H₂ dissolved in the oxide, which could move that first error by 0.1 eV (6%) either way. Those are all in Si, SiGe, SiC or SiO₂, and no other material's, passivant's or step's energy was checked. r²SCAN's anharmonic X–H stretches were on average 2.6% from 12 measured ones, some of them on free surfaces. That failed our check, as it did no better between like cases than predicting no change. Against 10 measured levels of dangling bonds at Si and SiC under SiO₂, HSE06 was 0.58 eV off on average (28% of the gap). That failed our check, as it did no better between like cases than predicting no change. On Si its +1/0 levels were on average 0.31 eV too low (28%), and its 0/−1 levels 0.13 eV too high (12%). On SiC those of a C adatom over a second-layer C, which may not be the measured centre, were 2.01 eV too high (62%). Against 46 measured levels of main-group defects in bulk crystals, placed in the middle of such stacks' channels, HSE06 gave a value for 43, and was 0.13 eV off on average (7% of the gap). That missed our marks, but beat predicting no change between like cases. Against 24 measured levels of transition metals placed likewise, HSE06 was 0.18 eV off on average (13% of the gap). That passed our check. Against 9 measured levels in insulators, which are less surely assigned, HSE06 gave a value for 7, and was 0.54 eV off on average (8% of the insulator's calculated gap), mostly too low. That missed our marks, but beat predicting no change between like cases. Against 36 measured valence offsets at insulators, HSE06 was 0.73 eV off on average (36% of their size), mostly too low. That missed our marks, but beat predicting no change between like cases. HSE06's isotropic hyperfine couplings were a median of 22% from 9 measured ones. That missed our marks, but beat predicting no change between like cases. A 4×4 k-mesh moved r²SCAN's formation energies of seven defects by up to 0.03 eV (about 1%) in a stack on Si that is 12 Å wide, and a Si vacancy's by 0.18 eV (about 5%) in one of 11 Å. The search for forms had one round unless the method says two, and it can miss a lower one, above all in a glass. After one round, a harder search put some charge over 0.1 eV lower in r²SCAN in 18 of 70 random defects, by 0.55 eV on average (19% of those formation energies) and up to 1.3. After two, a third round did so in 8 of 50 others, by 0.47 eV on average (23% of those formation energies) and up to 1.0. A state with fewer than two unpaired electrons had our DFT code's light search for lower electronic states, and its standard one lowered none of 180 such states. In 139 defects, VASP's r²SCAN levels on the same structures differed by 0.02 eV on average (0.8% of the first layer's HSE06 gap). In 73 cases drawn at random, a wider search from another seed found a passivated form over 0.1 eV lower in r²SCAN for 21, by up to 3.44 eV (74% of its binding energy). In 69 cases, VASP's r²SCAN binding energy on the same structures differed by 0.03 eV on average (0.5%).", "notes": ["The passivated site is the clean stack's own, which was built round this H.", "In each charge the search preferred forms in which the passivant stays as a cap on that atom. One with other bonds can be lower.", "The lone interstitial: In HSE06's charge +1 it brings the new bonds Si57–H232 and Si65–H232. In HSE06's charge −1 it brings the new bond Si65–H232.", "Bare: The defect may have further levels in its own layer's wider gap, since a charge whose orbital lies in the bands of Si₀.₇₅Ge₀.₂₅ can't be kept on it here.", "Bare: At a level outside the gap of Si₀.₇₅Ge₀.₂₅, one of the two charges would in time give its carrier to those bands. It stays at the defect here, since this thin cell's gap is wider or its own atoms hold it.", "With the passivant: No other charge was run, as no form had an orbital at the defect that could take one in that range. This cell can't show a shallow level.", "With the passivant: The defect may have further levels in its own layer's wider gap, since a charge whose orbital lies in the bands of Si₀.₇₅Ge₀.₂₅ can't be kept on it here."], "conventions": "Edges, levels and orbitals count from each functional's own valence edge of Si₀.₇₅Ge₀.₂₅, where that layer comes nearest to the bare defect, though a lone interstitial inside that layer counts from the edge at its own place. A built-in field makes that edge vary with depth, which moves any energy that changes the charge. A binding energy is what it takes to remove the passivant, and a reaction energy is negative where passivation gives energy off. An energy at an edge or at mid-gap has the Fermi level there in Si₀.₇₅Ge₀.₂₅, and each defect in its lowest held charge. Atoms keep their numbers in the clean stack, added ones follow those, and z runs across the layers. Each near atom is at its periodic image nearest the defect, so a bond may cross the cell's edge. An IAO charge is an atom's charge in our DFT code's intrinsic atomic orbitals.", "band_edges_eV": {"HSE06": {"Si₀.₇₅Ge₀.₂₅": {"valence": 0.0, "conduction": 0.9}, "amorphous SiO₂": {"valence": -3.81, "conduction": 3.66}}, "HISS": {"Si₀.₇₅Ge₀.₂₅": {"valence": 0.0, "conduction": 1.16}, "amorphous SiO₂": {"valence": -4.32, "conduction": 4.22}}, "TASK": {"Si₀.₇₅Ge₀.₂₅": {"valence": 0.0, "conduction": 0.82}, "amorphous SiO₂": {"valence": -3.56, "conduction": 4.94}}, "r²SCAN": {"Si₀.₇₅Ge₀.₂₅": {"valence": 0.0, "conduction": 0.55}, "amorphous SiO₂": {"valence": -3.21, "conduction": 3.16}}, "G₀W₀ from HSE06, in the bulk crystal, on HSE06's scale, with no like correction to the defect's levels": {"known_error": "G₀W₀'s edges aren't shown to be better than the hybrids'. It has no vertex terms or vibrations, its gap of Si is 1.41 eV, or 26% over the 1.12 measured at room temperature, and a start from r²SCAN made seven crystals' gaps 6 to 15% narrower.", "Si₀.₇₅Ge₀.₂₅": {"valence": -0.55, "conduction": 0.61}}}, "binding_energy_eV": {"against a free H atom": {"with both in charge 0": {"HSE06": 3.8, "HISS": 3.88, "r²SCAN": 3.82}, "at the valence edge": {"HSE06": 3.45, "HISS": 3.4, "r²SCAN": 3.77}, "at mid-gap": {"HSE06": 3.8, "HISS": 3.88, "r²SCAN": 3.82}, "at the conduction edge": {"HSE06": 3.8, "HISS": 3.88, "r²SCAN": 3.82}}, "against interstitial H, as found at one place 9.5 Å into the Si₀.₇₅Ge₀.₂₅": {"at the valence edge, where HSE06 gives that the charge +1": {"HSE06": 2.28, "r²SCAN": 2.7}, "at mid-gap, where HSE06 gives that the charge +1": {"HSE06": 3.08, "r²SCAN": 3.03}, "at the conduction edge, where HSE06 gives that the charge −1": {"HSE06": 2.69, "r²SCAN": 2.76}}}, "reaction_energy_at_mid-gap_eV": {"exchanging atoms with H₂ molecules": {"HSE06": -1.53, "HISS": -1.62, "r²SCAN": -1.48}}, "effect on the gap of Si₀.₇₅Ge₀.₂₅": {"bare, it has a deep level in the gap; with the passivant, it is neutral across the gap": ["HSE06", "HISS", "r²SCAN"]}, "lowest_held_charges_as_the_Fermi_level_rises_through_that_gap": {"bare": {"HSE06": ["+1", "0"], "HISS": ["+1", "0"], "TASK": ["0"], "r²SCAN": ["+1", "0"]}, "passivated": {"HSE06": ["0"], "HISS": ["0"], "r²SCAN": ["0"]}}, "charge_transition_levels_eV": {"bare": {"+1/0": {"HSE06": 0.35, "HISS": 0.49, "TASK": -0.01, "r²SCAN": 0.05}, "0/−1": {"HSE06": 1.23, "HISS": 1.6, "TASK": 1.16, "r²SCAN": 0.96}}, "passivated": "No deep level was found."}, "agreement_of_the_functionals": {"spread_of_the_binding_energy_at_mid-gap": "0.08 eV, or 2% of HSE06's binding energy", "all_give_the_reaction_with_the_elements_one_sign": true, "all_give_one_effect_on_the_gap": true}, "bare_at_mid-gap_in_HSE06": [{"charge": "0", "net_spin_moment_mu_B": 1, "atoms": [{"atom": "Si122", "bonds_angstrom": {"O228": 1.623, "O189": 1.63, "Si113": 2.337}, "bond_angles_degrees": [111.4, 112.2, 114.5], "iao_charge": 1.03, "iao_charge_in_the_clean_stack": 1.2}], "largest_move_of_a_host_atom_angstrom": {"within 5 Å": 0.04, "beyond": 0.02}, "hirshfeld_spins": {"Si122": 0.56, "Si113": 0.13}, "hyperfine_couplings_MHz": [{"atom": "Si122", "isotope": "Si-29", "isotropic": -709.2, "principal_values": [-823.1, -655.8, -648.6]}, {"atom": "Si113", "isotope": "Si-29", "isotropic": -157.4, "principal_values": [-186.9, -146.4, -138.8]}, {"atom": "O189", "isotope": "O-17", "isotropic": -50.6, "principal_values": [-64.8, -44.1, -42.9]}, {"atom": "O228", "isotope": "O-17", "isotropic": -46.8, "principal_values": [-63.7, -39.0, -37.7]}], "localised_orbitals": [{"eV": -0.23, "spin": "up", "filling": 1.0, "share_on_the_near_atoms": 0.67, "largest_shares": {"Si122": 0.37, "Si113": 0.14}}], "included_correction_for_periodic_images_eV": 0.0}], "passivated_in_HSE06": [{"charge": "0", "net_spin_moment_mu_B": 0, "atoms": [{"atom": "Si122", "bonds_angstrom": {"H123": 1.474, "O228": 1.619, "O189": 1.628, "Si113": 2.335}, "bond_angles_degrees": [104.1, 107.0, 107.1, 111.7, 112.7, 113.6], "iao_charge": 1.2, "iao_charge_in_the_clean_stack": 1.2}, {"atom": "H123", "bonds_angstrom": {"Si122": 1.474}, "iao_charge": -0.16, "iao_charge_in_the_clean_stack": -0.16}], "distances_across_the_defect_angstrom": {"Si122–H123": 1.47}, "largest_move_of_a_host_atom_angstrom": {"within 5 Å": 0.01, "beyond": 0.0}, "included_correction_for_periodic_images_eV": 0.0, "near_atoms_angstrom": {"Si122": [0.66, -0.01, -0.33], "H123": [-0.66, 0.01, 0.33], "O228": [1.45, 1.32, 0.13], "O189": [1.4, -1.38, 0.14], "Si113": [0.14, 0.03, -2.61], "O202": [-1.34, -1.78, 2.16], "O193": [-1.98, 2.18, -1.3], "O205": [-1.91, -2.44, -1.51], "Si154": [2.14, 2.72, -0.28], "Si157": [2.29, -2.61, -0.43], "Si118": [-1.11, 2.04, -2.69], "Si117": [-1.0, -2.0, -2.81], "O163": [-2.09, 0.92, 2.81], "Si130": [-2.41, -0.67, 2.64], "O175": [-3.52, -0.72, 1.44], "O226": [3.49, -1.98, -1.3], "O207": [-3.86, 1.78, 0.44], "O227": [3.5, 2.34, -1.11], "Si142": [-4.4, 0.26, 0.47]}}], "hydrogen's_vibrations_in_r²SCAN": {"charge": "0", "stretches_with_only_that_bond's_atoms_moving_per_cm": [{"bond": "Si122–H123", "length_angstrom": 1.475, "with_H": {"harmonic": 2254, "anharmonic_fundamental": 2188}, "with_D": {"harmonic": 1622, "anharmonic_fundamental": 1587}}], "harmonic_modes_of_its_H_with_all_other_atoms_held_per_cm": [754, 837, 2219], "their_zero_point_energy_eV": {"H": 0.236, "D": 0.167}}, "run_times": ["r²SCAN relaxation in our DFT code, 40 runs (230 to 232 atoms): 51 to 749 s each on 16 vCPUs (AMD EPYC, AMD EPYC 9755, Intel Xeon, Intel Xeon 6975P-C, Intel Xeon Platinum 8259CL).", "search of the defect's forms with the learned potential PET-MAD, 4 runs (230 to 232 atoms): 248 to 288 s each on 16 vCPUs (AMD EPYC, Intel Xeon).", "r²SCAN single point with a search for lower states in our DFT code, 10 runs (230 to 232 atoms): 101 to 231 s each on 16 vCPUs (AMD EPYC, Intel Xeon 6975P-C).", "r²SCAN rough single points on the proposed forms in our DFT code, 10 runs (230 to 232 atoms): 62 to 131 s each on 16 vCPUs (AMD EPYC, AMD EPYC 9755, Intel Xeon, Intel Xeon 6975P-C).", "HSE06 relaxation in our DFT code, 6 runs (231 to 232 atoms): 279 to 903 s each on 16 vCPUs (AMD EPYC, Intel Xeon).", "HSE06 single point with a search for lower states in our DFT code, 4 runs (230 to 231 atoms): 31 to 48 s each on one H200.", "HSE06 relaxation in our DFT code, 5 runs (230 to 231 atoms): 14 to 27 s each on one H200.", "HISS single point with a search for lower states in our DFT code, 5 runs (230 to 231 atoms): 48 to 81 s each on one H200.", "TASK single point with a search for lower states in our DFT code, 4 runs (230 to 231 atoms): 124 to 234 s each on 16 vCPUs (AMD EPYC).", "relaxations with a learned potential, and not DFT, 7 runs (231 to 232 atoms): 6 to 12 s each on one shared H100.", "HSE06 single point with a search for lower states in our DFT code (231 atoms): 33 s on one H100.", "r²SCAN displacements of hydrogen in our DFT code (231 atoms): 283 s on 16 vCPUs (AMD EPYC).", "HSE06 single point with a search for lower states in our DFT code, 3 runs (232 atoms): 608 to 1,211 s each on 32 vCPUs (AMD EPYC, AMD EPYC 9755, Intel Xeon)."]}